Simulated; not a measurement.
{"formula": "La3Ga2Si2", "space_group": "C2/m", "property": "orbital make-up of the electronic states", "method": {"name": "r²SCAN, with Löwdin's projections of the states", "program": "our DFT code", "known_error": "In our tests on 61 crystals, our DFT code and VASP agreed within 0.05 eV on a centre and 1 point on a share nine times in ten, but another choice of orbitals often changes a share by 10 to 60% of itself, and typically moves a centre by 0.1 eV, or by 0.3 for an early metal's d and 0.7 for a metal's p."}, "notes": ["Our DFT code projects the states on free atoms' orbitals, made orthogonal by Löwdin's method, and our own script averages over energy, so counts and shares are approximate.", "A shell's centre is the mean energy of the middle 80% of its filled states, over all its element's atoms, and its marks are the means around their 10% and 90% points. Its count includes its share of the bonds, so a formally empty shell has one too.", "Energies are from the Fermi level, and states are counted down to −12 eV, or −17 for La 5d, Ga 4s, Ga 4p and Si 3p. A shell may have gaps between its marks, so its centre is a mean and needn't be a level. Weight in a distant band can pull a mark far out, and the centre too.", "Densities of states are of both spins, and are converged to about 5%, except beside narrow peaks and in dips. Those at the Fermi level are averaged over about 0.1 eV, so beside a steep edge they take in its tail.", "The rest of the states lies in shells that aren't named, such as most elements' outer s, or in no orbital, as between the atoms. Most metals' empty p shells aren't projected on, so their neighbours' counts and shares take in part of that weight.", "The d shell of La is wide enough to take in part of the neighbours' states, so its weight in the filled states and at the Fermi level can be too high.", "The f shell of La is empty in the free atom, so its count is mixed in from other states, and its weight in the filled states and at the Fermi level depends much on the projection."], "structure": {"cell": {"a": 11.351, "b": 4.523, "c": 7.26, "beta": 111.38}, "sites": [["La", "2a", 0, 0, 0], ["La", "4i", 0.1748, 0, 0.602], ["Ga", "4i", 0.2896, 0, 0.0896], ["Si", "4i", 0.4893, 0, 0.6675]], "relaxed_in": "r²SCAN", "starting_structure": "a calculated one from the Alexandria database"}, "values": {"filled_shells": {"La 5d": {"electrons_per_atom": 2.2, "centre_eV": -2.17, "lower_mark_eV": -6.8, "upper_mark_eV": -0.5}, "La 4f": {"electrons_per_atom": 0.1, "centre_eV": -1.67, "lower_mark_eV": -4.8, "upper_mark_eV": -0.4}, "Ga 4s": {"electrons_per_atom": 1.0, "centre_eV": -6.81, "lower_mark_eV": -9.0, "upper_mark_eV": -3.5}, "Ga 4p": {"electrons_per_atom": 2.1, "centre_eV": -2.68, "lower_mark_eV": -7.2, "upper_mark_eV": -0.8}, "Si 3p": {"electrons_per_atom": 2.8, "centre_eV": -2.57, "lower_mark_eV": -5.7, "upper_mark_eV": -1.2}}, "states_at_the_fermi_level_per_eV_per_atom": 0.42, "mean_states_per_eV_per_atom_in_ranges_from_the_fermi_level": {"−1.5 to 0 eV": 0.52, "−0.3 to 0 eV": 0.29, "0 to 0.3 eV": 0.59, "0 to 1.5 eV": 0.79}, "shares_at_the_fermi_level_percent": {"La 5d": 68, "Si 3p": 10, "Ga 4p": 9, "La 4f": 6, "Ga 4s": 1, "the rest": 7}, "states_at_the_fermi_level_per_eV_per_atom_of_its_element": {"La 5d": 0.67, "La 4f": 0.055, "Ga 4s": 0.015, "Ga 4p": 0.13, "Si 3p": 0.14}}, "ground_state": {"method": "r²SCAN", "program": "our DFT code", "energy_above_hull_meV_per_atom": 48, "magnetic_order": "none"}, "notes_on_the_results": {"notes": ["Within 1.5 eV of the Fermi level the density of states, per eV and atom and averaged over about 0.1 eV, is highest (1.55) at the upper end of that range. Within 1.5 eV of the Fermi level it is lowest (0.28) at −0.20 eV."]}, "run_times": {"this_property": ["Our DFT code, r²SCAN single point with density of states (7 atoms, 486 k-points, 2,560-point k-mesh for the density of states): 33 s on 16 vCPUs (AMD EPYC)."]}}